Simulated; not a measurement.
{"formula": "Li8N2Te", "space_group": "I4_1md", "property": "band gap under pressure", "method": {"name": "r²SCAN, from cells of slightly less and more volume with the shape and atoms relaxed, at 0 K", "program": "dft", "known_error": "In our tests of r²SCAN on nine mostly stiff crystals without moments, the gap's dE/d ln V was on average 1.0 eV from the measured one and its dE/dP 7 meV per GPa, though a soft crystal's error per GPa can be many times that."}, "notes": ["The slopes leave out spin–orbit coupling, which can change them.", "The remaining notes are on the crystal's structure and ground state.", "The gap in r²SCAN is typically 20 to 30% too narrow, by our tests."], "caution": "Some of these results are doubtful; see the notes after them.", "structure": {"cell": {"a": 7.167, "c": 10.191}, "sites": [["Li", "4a", 0, 0, 0], ["Li", "4a", 0, 0, 0.4178], ["Li", "8b", 0, 0.1542, 0.1845], ["Li", "16c", 0.1861, 0.2456, 0.5476], ["N", "8b", 0, 0.269, 0.3759], ["Te", "4a", 0, 0, 0.7296]], "relaxed_in": "r²SCAN", "starting_structure": "a calculated one from the Materials Project"}, "values": {"gap_slope_with_pressure_meV_per_GPa": 5.3, "gap_slope_with_log_volume_eV": -0.26, "least_direct_gap_slope_with_log_volume_eV": null, "hydrostatic_bulk_modulus_GPa": 50.1}, "ground_state": {"method": "r²SCAN", "program": "dft", "energy_above_hull_meV_per_atom": 0, "band_gap_eV": 2.97, "band_gap_with_spin_orbit_eV": 2.93, "magnetic_order": "none"}, "notes_on_the_results": {"notes": ["With 2% less and more volume (steps of 0.02 in ln V), and the shape and atoms relaxed, the pressure changes by +1.04 and −0.96 GPa, which is a bulk modulus of 50.1 GPa. Each 1% of volume changes a by 0.32% and c by 0.35%.", "The r²SCAN gap changes by +5 meV when squeezed and by −6 meV when stretched, so dE/d ln V is −0.26 eV and dE/dP is 5.3 meV per GPa.", "The least direct gap changes by +5 meV when squeezed and by −62 meV when stretched. Those make no single slope. The squeezed side alone gives a dE/d ln V of −0.23 eV and the stretched side −3.09, and neither counts as a result.", "A slope of under 1 eV in the volume is within the method's error, so even its sign is unsure."]}, "run_times": {"this_property": ["r²SCAN relaxation in a fixed cell, 5 runs (22 atoms, 144 k-points): from 7 s (1 step) to 21 s (4 steps) on 16 vCPUs (AMD EPYC), summing to 65 s.", "r²SCAN single point with band energies, 3 runs (22 atoms, 75 k-points): from 7 s (bands at 32 k-points) to 13 s (bands at 33 k-points) on 16 vCPUs (AMD EPYC), summing to 30 s.", "Together these used 25 vCPU-minutes."]}}